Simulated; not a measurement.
{"formula": "Hg3ZnS4", "space_group": "P-43m", "property": "Raman spectrum", "method": {"name": "harmonic modes at Γ, from force constants by displacements in r²SCAN+rVV10, and Born charges and Raman tensors by perturbation theory in r²SCAN, with Placzek's formula for a powder's areas at 532 nm and 300 K, off resonance", "program": "The DFT code, with our own scripts for the modes, their symmetries and their areas", "known_error": "In our tests on 40 insulators, half of 110 measured Raman lines were met within 1.4%, and nine in ten within 7%."}, "notes": ["Strongest means of largest area. Widths aren't calculated, and a narrow line may stand taller.", "Only a few kinds of bond are examined in naming a mode's motion, so it may also stretch others.", "Polar modes are given at their transverse frequencies, with only the Raman area that is scattered within about 15 cm⁻¹ of those. Their longitudinal and oblique waves scatter at other frequencies, and are left out of the lines, the total and the shares.", "Stability away from Γ wasn't calculated.", "The values leave out spin–orbit coupling."], "caution": "Some of these results are doubtful; see the notes after them.", "values": {"lines_allowed_by_symmetry": 6, "strongest_line_cm-1": null, "strongest_line_percent_of_area": null, "strongest_line_efficiency_1e-9_per_cm_per_sr": null, "total_efficiency_1e-9_per_cm_per_sr": null, "lines": [{"frequency_cm-1": 35, "symmetry": "T2", "area_percent_of_strongest": null, "kinetic_energy_and_motion": "Hg 68%, Zn 22%"}, {"frequency_cm-1": 129, "symmetry": "T2", "area_percent_of_strongest": null, "kinetic_energy_and_motion": "Hg 49%, Zn 37%"}, {"frequency_cm-1": 200, "symmetry": "T2", "area_percent_of_strongest": null, "kinetic_energy_and_motion": "S 76%, Zn 18%"}, {"frequency_cm-1": 285, "symmetry": "T2", "area_percent_of_strongest": null, "kinetic_energy_and_motion": "S 84%, Zn 15%; stretches Zn–S"}, {"frequency_cm-1": 286, "symmetry": "E", "area_percent_of_strongest": null, "kinetic_energy_and_motion": "S 100%"}, {"frequency_cm-1": 300, "symmetry": "A1", "area_percent_of_strongest": null, "kinetic_energy_and_motion": "S 100%; stretches Zn–S"}], "optical_modes_by_where_symmetry_allows_them": {"Raman": "A1 + E", "Raman and infrared": "4T2", "neither Raman nor infrared": "2T1"}, "mean_electronic_permittivity": 8.7}, "structure": {"cell": {"a": 5.757}, "sites": [["Hg", "3c", 0, 0.5, 0.5], ["Zn", "1a", 0, 0, 0], ["S", "4e", 0.2343, 0.2343, 0.2343]], "relaxed_in": "r²SCAN+rVV10", "starting_structure": "a calculated one from the Alexandria database"}, "ground_state": {"method": "r²SCAN+rVV10", "program": "dft", "energy_above_hull_meV_per_atom": 42, "magnetic_order": "none"}, "notes_on_the_results": {"notes": ["In r²SCAN+rVV10 the least direct gap is only 0.40 eV, under our limit of 0.7 eV, below which a response of third order depends strongly on the gap, and may not be converged. So the lines' areas are unsettled, and nothing that rests on them counts as a value.", "Its lines under 50 cm⁻¹ aren't counted among the strongest, in the shares or in the efficiencies. They lie close to the laser's own line, and their areas go nearly as the inverse square of an unsure frequency. As calculated, and in percent of the strongest line above 50 cm⁻¹, the area is 580 at 35 cm⁻¹.", "By the unsettled areas, the line of largest area above 50 cm⁻¹, at 129 cm⁻¹ and of symmetry T2, has an efficiency of 2852 × 10⁻⁹ per cm and steradian, and 40% of the area of all the transverse lines above 50 cm⁻¹. Together, they have 7061 × 10⁻⁹ per cm and steradian.", "The line at 285 cm⁻¹ is 77% as strong as the strongest, so the calculation's error could make them change places.", "With a least direct gap of only 0.40 eV in r²SCAN+rVV10, the Raman strengths are rough, and in our test a gap of 1.2 eV gave ZnO the wrong strongest line. They grow fast as a gap narrows, so any error in the gap shows in them, and a laser of 2.33 eV that is near the real gap, or above it, gives other strengths, by resonance.", "The lowest frequency is too near zero to tell whether the crystal would distort, since for such a vibration a real one under 20 cm⁻¹ can't be told from an imaginary one.", "The remaining notes are on the crystal's structure and ground state.", "In r²SCAN+rVV10, a gap as narrow as this crystal's is often half the real one, or less."]}, "run_times": {"this_property": ["r²SCAN+rVV10 finite-difference Γ-point phonons with their ground state (8 atoms, 256 k-points): 3.6 min on 4 vCPUs (Intel Xeon Platinum 8259CL).", "r²SCAN DFPT permittivity and Born charges with their ground state (8 atoms, 256 k-points, further k-points of its own for the field's response): 1.7 min on 4 vCPUs (AMD EPYC 7R13).", "r²SCAN DFPT Raman tensors and χ⁽²⁾ with their ground state (8 atoms, 4×4×4 k-mesh, 9×9×9 k-mesh for the density and further k-points of its own for the field's response): 85 s on 16 vCPUs (AMD EPYC).", "Together these used 44 vCPU-minutes."]}}